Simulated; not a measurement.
{"formula": "(H3O)UO2(HSeO3)(SeO4)", "space_group": "P2_1/c", "property": "electric field gradients and quadrupole couplings", "method": {"name": "r²SCAN+rVV10", "program": "dft", "known_error": "In our tests on 74 crystals, 83 quadrupole couplings of various elements lay typically 10% from the measured ones, and within 25% four times in five, though small ones can be far off."}, "notes": ["The gradients are for atoms at rest. Vzz is the tensor's principal value of largest size. A coupling is the size of eQVzz/h, for the isotope's tabulated quadrupole moment Q (Stone, IAEA, INDC(NDS)-0833, 2021). A site's number counts its element's sites in the structure's order. The gradients are calculated with harder PAW data than usual, which can change the gradients at elements other than U by about a tenth.", "Spin–orbit coupling is left out, which can move the gradients at and beside U. In our tests it moved some heavy elements' by next to nothing, and Bi's in Bi₂Se₃ by over half.", "Our tests had no ²H. Where water or a CH₃, NH₃ or NH₄ group turns, a measured coupling is an average, and can be far smaller.", "The remaining notes are on the crystal's structure and ground state.", "Where empty 5f levels set the gap, that in r²SCAN+rVV10 can be far narrower than a hybrid functional's, and we haven't tested it against measurement.", "With spin–orbit coupling a gap in r²SCAN+rVV10 is usually too narrow, so it needn't be nearer the real one than the gap without."], "caution": "Some of these results are doubtful; see the notes after them.", "values": {"sites": {"U": {"Vzz_1e21_V_per_m2": 99.1, "asymmetry": 0.24, "Vzz_axis": "towards a neighbouring O"}, "H1": {"Vzz_1e21_V_per_m2": 2.4, "asymmetry": 0.15, "isotope": "2H", "quadrupole_coupling_size_MHz": 0.166, "highest_NQR_line_MHz": 0.131}, "H2": {"Vzz_1e21_V_per_m2": 2.54, "asymmetry": 0.12, "isotope": "2H", "quadrupole_coupling_size_MHz": 0.175, "highest_NQR_line_MHz": 0.137}, "H3": {"Vzz_1e21_V_per_m2": 2.33, "asymmetry": 0.14, "isotope": "2H", "quadrupole_coupling_size_MHz": 0.161, "highest_NQR_line_MHz": 0.126}, "H4": {"Vzz_1e21_V_per_m2": 3.65, "asymmetry": 0.12, "isotope": "2H", "quadrupole_coupling_size_MHz": 0.252, "highest_NQR_line_MHz": 0.197}, "Se1": {"Vzz_1e21_V_per_m2": -35.6, "asymmetry": 0.39}, "Se2": {"Vzz_1e21_V_per_m2": 1.86, "asymmetry": 0.83}, "O1": {"Vzz_1e21_V_per_m2": 16.8, "asymmetry": 0.13, "isotope": "17O", "quadrupole_coupling_size_MHz": 10.4, "highest_NQR_line_MHz": 3.12}, "O2": {"Vzz_1e21_V_per_m2": 13.3, "asymmetry": 0.17, "isotope": "17O", "quadrupole_coupling_size_MHz": 8.22, "highest_NQR_line_MHz": 2.45}, "O3": {"Vzz_1e21_V_per_m2": 0.42, "asymmetry": 0.52, "isotope": "17O", "quadrupole_coupling_size_MHz": 0.261, "highest_NQR_line_MHz": 0.075}, "O4": {"Vzz_1e21_V_per_m2": -0.33, "asymmetry": 0.98, "isotope": "17O", "quadrupole_coupling_size_MHz": 0.206, "highest_NQR_line_MHz": 0.055}, "O5": {"Vzz_1e21_V_per_m2": 17.2, "asymmetry": 0.16, "isotope": "17O", "quadrupole_coupling_size_MHz": 10.7, "highest_NQR_line_MHz": 3.18}, "O6": {"Vzz_1e21_V_per_m2": -13.0, "asymmetry": 0.02, "isotope": "17O", "quadrupole_coupling_size_MHz": 8.03, "highest_NQR_line_MHz": 2.41}, "O7": {"Vzz_1e21_V_per_m2": 14.6, "asymmetry": 0.14, "isotope": "17O", "quadrupole_coupling_size_MHz": 9.02, "highest_NQR_line_MHz": 2.7}, "O8": {"Vzz_1e21_V_per_m2": 17.6, "asymmetry": 0.12, "isotope": "17O", "quadrupole_coupling_size_MHz": 10.9, "highest_NQR_line_MHz": 3.26}, "O9": {"Vzz_1e21_V_per_m2": -14.0, "asymmetry": 0.71, "isotope": "17O", "quadrupole_coupling_size_MHz": 8.68, "highest_NQR_line_MHz": 2.41}, "O10": {"Vzz_1e21_V_per_m2": 16.7, "asymmetry": 0.23, "isotope": "17O", "quadrupole_coupling_size_MHz": 10.3, "highest_NQR_line_MHz": 3.07}}}, "structure": {"cell": {"a": 7.92, "b": 10.517, "c": 11.818, "beta": 121.04}, "sites": [["U", "4e", 0.1811, 0.201, 0.3008], ["H", "4e", 0.2682, 0.6075, 0.6582], ["H", "4e", 0.3332, -0.0158, 0.0781], ["H", "4e", 0.3335, 0.6682, 0.5614], ["H", "4e", 0.5144, 0.6752, 0.3727], ["Se", "4e", 0.2657, 0.5383, 0.2323], ["Se", "4e", 0.2907, 0.6299, 0.9167], ["O", "4e", 0.0745, 0.6852, 0.8801], ["O", "4e", 0.0972, 0.5704, 0.2731], ["O", "4e", 0.229, 0.1156, 0.1912], ["O", "4e", 0.1364, 0.2203, 0.9153], ["O", "4e", 0.2945, 0.0224, 0.45], ["O", "4e", 0.2582, 0.5954, 0.5703], ["O", "4e", 0.3152, 0.1157, 0.7644], ["O", "4e", 0.3449, 0.6612, 0.8036], ["O", "4e", 0.4856, 0.5874, 0.3841], ["O", "4e", 0.4486, 0.7068, 0.0543]], "relaxed_in": "r²SCAN+rVV10", "starting_structure": "a calculated one from the Materials Project"}, "ground_state": {"method": "r²SCAN+rVV10", "program": "dft", "energy_above_hull_meV_per_atom": 7, "magnetic_order": "none"}, "notes_on_the_results": {"notes": ["Where the asymmetry is near 1, Vzz's sign and axis say little.", "The remaining notes are on the crystal's structure and ground state.", "The crystal's relaxation moved far from the starting structure.", "The ground state's band edges weren't searched for again with spin–orbit coupling, so its gap with that may be too wide."]}, "run_times": {"this_property": ["r²SCAN+rVV10 single point with electric field gradients (68 atoms, 48 k-points, 800 eV cutoff): 4.0 min on 16 vCPUs (AMD EPYC)."]}}